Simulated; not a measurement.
{"property": "migration barrier of a dopant or an impurity", "host": "GeO2", "host_structure": "rutile", "guest": "Zr", "defect": "interstitial Zr", "charge": 4, "unpaired_electrons": 0, "choice_of_charge": "A rough first look in r²SCAN tried the charges +4, +3 and +2. This one was taken as the lowest of those over part of the gap. It needn't be the stable one at a given Fermi level.", "definition": "The highest point of the lowest path that was found on which the guest can travel without end in at least one direction, counted from the defect's lowest form (a form is a relaxed local minimum), at a fixed charge and spin. As for diffusion in equilibrium, the path needn't pass through that form, though a guest that starts there has to get out of it first. The guest may take a host atom's site while that atom stays beside it (within 3.3 Å for the lowest form, unless the path has a lower one, and about 4.7 Å on the way, or 0.3 Å more in the larger cell). It leaves out the energy to form the defect, and any trapping at others.", "method": "Plane-wave PAW DFT in our DFT code, on the host's r²SCAN lattice, with the supercell fixed and all atoms free. Forms were relaxed from many starts and joined by climbing-image elastic bands, in r²SCAN at 420 eV, in 96 sites with one mean-value k-point. The search then went on from its low forms and hops in 288 sites with one mean-value k-point. In all it took 98 relaxations and 76 bands in r²SCAN. r²SCAN's barrier is from single points on the deciding structures, at 520 eV with 2×2×2 k-points. HSE06's adds to each of those the change from r²SCAN to HSE06 in the 96-site cell, where both relaxed the forms and the bands. HSE06 had no search of its own. The barrier has no spin polarisation. Single points at 420 eV, with the searches' k-points, then tested the lowest form and the highest saddle against r²SCAN's triplet and, if that lay under 2.5 eV above, against a start with opposite spins. Warnings about magnetism can come from those. A charged cell has a uniform background, and no correction, which would nearly cancel in a barrier. There is no zero-point, thermal, spin–orbit or added dispersion term.", "known_errors": "Against measured barriers of interstitials, r²SCAN missed 13 in covalent semiconductors, mostly silicon, by 0.11 eV on average (at worst 0.75 too low); 5 of H, Li and He in TiO₂, SnO₂ and In₂O₃ by 0.42 eV on average (at worst 1.15 too low); and 10 loosely measured ones, most in nitrides, by 0.43 eV on average (at worst 1.15 too low). HSE06 did about as well. None was of a halogen or in HfO₂, ZrO₂ or Al₂O₃, and a measured barrier can include trapping or be along a harder direction. The search can miss a lower form or path. A second one, with other random starts and twice the effort, moved 3 of 97 barriers by over 0.1 eV. VASP, on the same structures, came within 0.02 eV of 18 r²SCAN barriers of closed-shell defects in hosts with a gap, on average, and 0.11 at worst.", "doubts": ["Some of these results are doubtful; see the notes after them."], "migration_barrier_eV": {"r2SCAN": 1.96, "HSE06": 2.03}, "r2SCAN_barrier_is_for_travel": "in all three dimensions", "directions": {"about": "These are r²SCAN's as relaxed, and those by extent count from form A. Directions and planes are in the conventional cell, and stand for their equivalents, which together may span more dimensions than one path does. All but the lowest had a lighter search, and so are upper bounds.", "r2SCAN_barriers_by_extent_of_travel_eV": {"in all three dimensions": 1.95}, "if_it_never_rests_on_a_host_site": {"r2SCAN_barrier_eV": 1.77, "from_a_form_whose_r2SCAN_energy_is_eV": 0.19, "which_is": "Zr 0.7 Å from a site of Ge, with a displaced Ge atom 2.8 Å from it. Nearest to the guest are 3 O at 1.92 to 1.93 Å and 4 O at 2.30 to 2.39 Å."}}, "path": {"about": "Structures and energies here are r²SCAN's as relaxed, before the final single points, and energies count from form A. A letter stands for all of a form's copies by symmetry, and a hop may be taken either way. Up to five of the lowest forms are listed, with those on the path. Other atoms than those named may lie well off their sites.", "forms": {"A": {"r2SCAN_energy_eV": 0.0, "is": "Zr 0.5 Å from a site of Ge, with a displaced Ge atom 3.0 Å from it. Nearest to the guest are 6 O at 1.92 to 2.28 Å."}, "B": {"r2SCAN_energy_eV": 0.19, "is": "Zr 0.7 Å from a site of Ge, with a displaced Ge atom 2.8 Å from it. Nearest to the guest are 3 O at 1.92 to 1.93 Å and 4 O at 2.30 to 2.39 Å."}, "C": {"r2SCAN_energy_eV": 0.19, "is": "Zr 0.5 Å from a site of Ge, with a displaced Ge atom 3.1 Å from it. Nearest to the guest are 6 O at 1.92 to 2.25 Å."}, "D": {"r2SCAN_energy_eV": 1.56, "is": "Zr between the sites. Nearest to the guest are 4 O at 1.98 Å and 4 O at 2.45 Å."}}, "hops": [{"hop": 1, "between": ["C", "A"], "largest_moves": "Ge by 1.1 Å", "r2SCAN_energies_along_it_eV": [0.19, 0.51, 0.28, 0.04, 0.0]}, {"hop": 2, "between": ["B", "C"], "largest_moves": "Ge by 1.5 Å", "r2SCAN_energies_along_it_eV": [0.19, 0.53, 0.83, 0.51, 0.19]}, {"hop": 3, "between": ["B", "D"], "largest_moves": "Zr by 1.7 Å and Ge by 1.6 Å", "r2SCAN_energies_along_it_eV": [0.19, 0.52, 0.71, 0.96, 1.45, 1.95, 1.56], "is_the_highest": true}], "a_sequence_of_hops_that_repeats": [1, 2, 3, 3, 2, 1], "at_the_highest_saddle": "Nearest to the guest are 4 O at 1.94 to 2.04 Å and 1 O at 2.27 Å.", "in_HSE06": "Its value is from another path than this one, which comes close in r²SCAN."}, "r2SCAN_as_relaxed_by_sites_in_the_supercell_eV": {"96": 2.01, "288": 1.95, "96, for the larger cell's form and saddle": 1.83}, "structures": {"about": "The cells are the host's r²SCAN ones. The atoms are those within 4.5 Å of the guest, in Å from it, as r²SCAN relaxed them. The saddle needn't lie beside the lowest form.", "space_group": "P4_2/mnm (136)", "conventional_cell_ang": [[4.41, 0.0, 0.0], [0.0, 4.41, 0.0], [0.0, 0.0, 2.87]], "supercell_ang": [[8.821, 8.821, 8.609], [8.821, -8.821, -8.609], [-8.821, 8.821, -8.609]], "lowest_form": ["Zr 0.00 0.00 0.00", "O 0.83 0.47 -1.67", "O -1.69 1.00 0.10", "O 0.76 0.48 1.77", "O -1.02 -1.26 -1.39", "O 1.18 -1.83 0.10", "O -0.96 -1.32 1.60", "O 1.05 2.44 0.07", "Ge -0.20 -0.49 -2.87", "Ge 0.39 -2.49 1.52", "O 2.83 0.89 0.08", "Ge -0.23 -0.26 3.11", "Ge 2.11 1.84 -1.43", "Ge 2.08 1.85 1.57", "O -1.54 0.90 -2.78", "Ge -2.48 1.81 -1.38", "Ge -2.51 1.85 1.53", "O -1.59 0.94 2.95", "O 1.16 -1.84 -2.78", "O -1.06 3.09 -1.37", "O -1.07 3.10 1.53", "Ge 2.03 -2.69 -1.35", "O 1.09 -1.79 2.99", "O -3.21 -1.78 0.09", "O -1.40 -3.44 0.16", "Ge -2.33 -2.60 -1.36", "O 3.35 -1.29 -1.31", "O 3.36 -1.16 1.53", "Ge -0.23 3.97 0.08", "O -3.75 0.41 -1.35", "Ge -2.54 -2.71 1.52", "O 1.21 2.67 -2.83", "O -3.76 0.43 1.53", "O 1.20 2.67 2.99", "O 2.97 0.95 -2.82", "O -3.32 2.68 0.07", "Ge 4.27 -0.32 0.04", "O 2.95 0.98 2.99", "O 0.70 -4.05 -1.30", "O 0.69 0.39 -4.26"], "highest_saddle": ["Zr 0.00 0.00 0.00", "O 1.56 -0.81 -0.81", "O 0.75 1.71 0.57", "O -1.10 -1.57 0.54", "O -1.67 0.88 -0.78", "O 1.04 -0.77 1.87", "O -1.47 0.80 1.83", "O 0.60 1.36 -2.10", "O -0.89 -1.30 -2.09", "Ge -0.26 -2.65 -0.89", "Ge -0.11 2.68 -0.88", "Ge -2.78 0.10 0.60", "Ge 2.94 0.16 0.49", "Ge -0.17 -2.30 2.04", "Ge -0.16 2.43 2.03", "Ge 2.17 0.02 -2.35", "O 0.72 -3.12 0.56", "O 2.99 1.07 -0.99", "Ge -2.48 0.05 -2.28", "O -1.07 3.21 0.57", "O -3.31 -0.85 -0.85", "O 2.88 0.96 2.03", "O 0.65 1.41 3.37", "O -1.05 -1.35 3.40", "O 3.52 -1.45 0.58", "Ge 1.94 -0.01 3.37", "O 0.73 -3.09 -2.31", "O -3.28 -0.84 2.02", "O 1.19 -0.80 -3.68", "O -1.51 0.87 -3.65", "O -1.06 3.15 -2.30", "O 1.28 3.75 -0.87", "O -1.64 -3.68 -0.87", "Ge -2.35 0.02 3.42", "O -3.84 1.49 0.58", "Ge -0.16 -2.16 -3.69", "Ge -0.17 2.22 -3.69", "O 3.47 -1.32 -2.29", "O 1.19 3.70 2.01", "O -1.53 -3.59 1.99"]}, "notes_on_the_results": {"doubts": ["In r²SCAN a form with the displaced host atom further from the guest, or the host further rearranged, lies up to 0.6 eV below the lowest compact form. It isn't the zero here, so the barrier may be too low by that much, or the defect may break up before it travels."]}, "warnings_in_any_run_including_those_set_aside": {"cutoff_below_recommended": "The cutoff of 420 eV is below the recommended 500 eV.", "changed_orbitals": "An atom's p, d or f electrons moved to other orbitals or atoms between two SCF runs.", "lost_moment": "An atom or the cell lost its initial magnetic moment.", "neb_end_point": "The last end point is at least 0.135 eV higher than another geometry on the same side of the energy maximum, so the barrier from this end point is underestimated."}, "run_times": ["a first look at one charge, with several r²SCAN relaxations side by side, in our DFT code (97 atoms): 295 s on 16 vCPUs (AMD EPYC).", "a stretch of the search, which is many r²SCAN relaxations and elastic bands, in our DFT code, 3 runs (97 to 289 atoms): 411 to 6,273 s each on 16 vCPUs (AMD EPYC).", "r²SCAN single point, in our DFT code, 2 runs (97 atoms): 17 s each on 16 vCPUs (AMD EPYC).", "r²SCAN single point, at the higher cutoff and on the finer mesh, in our DFT code, 4 runs (289 atoms): 272 to 379 s each on 16 vCPUs (AMD EPYC).", "relaxations in r²SCAN and then in HSE06, in our DFT code, 2 runs (97 atoms): 88 to 93 s each on 16 vCPUs (AMD EPYC).", "elastic bands in r²SCAN and then in HSE06, with their ends' relaxations, in our DFT code, 2 runs (97 atoms): 384 to 413 s each on 16 vCPUs (AMD EPYC).", "HSE06 single point, in our DFT code (97 atoms): 50 s on 16 vCPUs (AMD EPYC).", "r²SCAN single points that test a closed shell against spin-polarised states, in our DFT code, 3 runs (97 to 289 atoms): 51 to 398 s each on 16 vCPUs (AMD EPYC)."]}